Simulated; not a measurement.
{"molecule": "MoO(OH)", "what": "How hydroxooxomolybdenum ionises, takes up an electron and breaks into ions, in the gas", "formula": "HMoO2", "ligands": {"OH": "hydroxo"}, "about": "Each species is calculated as one molecule in vacuum, in its lowest form found. Molecules are chosen to fill series, and some have never been made.", "series": ["The ions of MO(OH), in the gas", "The ions of Mo(O)X, in the gas", "The ions of MoOₙ(OH), in the gas", "The ions of MoO(OH)ₙ, in the gas", "Ions by the loss of O from MO(OH), in the gas", "Ions by the loss of O from Mo(O)X, in the gas", "Ions by the loss of O from MoO(OH)ₙ, in the gas", "Ions by the loss of OH from MO(OH), in the gas", "Ions by the loss of X from Mo(O)X, in the gas", "Ions by the loss of OH from MoOₙ(OH), in the gas"], "method": {"program": "PySCF 2.15.1, with density fitting. Our own code converges most of its orbitals, by direct minimisation, moves the atoms, and does some of its sums in a faster order.", "structures": "Relaxed in ωB97X-D3(BJ) and def2-TZVP (def2-SVP on C and H past 12 atoms), with core potentials beyond Kr, and with diffuse s and p functions for an anion. Differences of its forces gave the harmonic vibrations. Hirshfeld's charges and spins rest on spherical, spin-restricted Hartree–Fock atoms in their ground configurations, with fractional fillings.", "search": "A neutral's shapes, conformers and spins were searched with the learned potential OrbMol-v2, and then with DFT. Each ion was relaxed in its likely spins, first in def2-SVP, from the neutral's structure, from forms that the potential proposed and, with up to 8 atoms, from stretched and bent ones. It's the lowest form that any start reached, even if its bonds changed. Other isomers weren't searched for, and may lie lower.", "energies": "Differences of single points on those structures, with all electrons and scalar relativity (X2C), in x2c-TZVPPall with diffuse s, p and d functions (on H, x2c-TZVPall with a diffuse s). Each electronic state is the lowest found in ωB97X-D3(BJ), and the other methods start from it. Open shells are unrestricted, and so is a singlet where that was found to lower it. The main method is ωB97M-V, whose VV10 term is added after convergence, and B2GP-PLYP is a double hybrid. Each species has the spin that is lowest in ωB97M-V, unless all three other functionals put another lower. PBE0, and r²SCAN more so, tend to spread a hole or an extra electron too widely, which makes such ions too stable. An anion counts only if it holds its electron, in ωB97M-V and at its own structure, since the energy of one that doesn't depends on the basis.", "CCSD(T)": "On BHandHLYP's determinant of the same state, in x2c-QZVPPall with diffuse s to f functions (on H, x2c-TZVPPall with diffuse s and p). The empty orbitals are cut to the natural ones with fillings over about 10⁻⁴, and MP2 adds the rest. The valence is correlated, with the outer core of groups 1 to 12 and the filled d shell of groups 13 and 14. It isn't extrapolated to a complete basis.", "shared_terms": "Every method's value includes the same spin–orbit shift, from two-component X2C with Boettger's screening, in a split-valence basis, with 30% exact and 70% non-collinear Slater exchange, whose spin part is scaled where a transition metal's spin would otherwise change. In tests that scaling itself lowered a state by up to 0.14 eV (2% of an ionisation energy), and which states had it isn't recorded. The shift can also miss much of a degenerate level's lowering, which matters most in small radicals of heavy metals. Adiabatic values and thresholds are for 0 K, with the same unscaled zero-point energies. Vertical ones have none. An affinity is positive where the anion lies below the neutral.", "neutrals_whose_search_was_refined_in_PBE0-D3(BJ)_in_dft": ["MoO", "OH"]}, "checks_against_measurements": ["On 24 measured vertical ionisation energies of transition metals' compounds (d⁰ and d¹⁰ halides and oxides, metallocenes and two carbonyls), ωB97M-V is off by a mean of 0.22 eV (2.3%), which passes the limit of 5% that was set beforehand, as do its trends. It had no case like this one, so this counts as unchecked.", "On 23 measured adiabatic ionisation energies of transition metals' compounds (small oxides, carbonyls, Cp compounds and three monofluorides), ωB97M-V is off by a mean of 0.22 eV (2.9%), which passes the limit of 5% that was set beforehand, as do its trends. It had no case like this one, so this counts as unchecked.", "On 36 measured adiabatic electron affinities of transition metals' compounds (mostly oxides and carbonyls, with only two halides), ωB97M-V is off by a mean of 0.20 eV (9.8%), which passes the limit of 12% that was set beforehand, as do its trends. It had no case like this one, so this counts as unchecked.", "On 14 measured vertical detachment energies (two thirds of them of metal halides' closed-shell anions), ωB97M-V is off by a mean of 0.13 eV (2.7%), but that is too few to judge. It gave no value for 1 more. Its mean signed error is -2.0%, and its largest is 0.22 eV. Its differences between related molecules are 17% off, and 5 of the 5 that are clearly not zero have the right sign. The other methods' mean errors are PBE0-D3(BJ) 11.1% on 14, r²SCAN-D4 15.0% on 14, B2GP-PLYP-D3(BJ) 5.4% on 14, CCSD(T) 1.2% on 14.", "On 16 measured thresholds of dissociative ionisation (of halomethanes, three hydrides and three carbonyls), ωB97M-V is off by a mean of 0.25 eV (2.1%), which passes the limit of 3% that was set beforehand, as do its trends. It had no case like this one, so this counts as unchecked.", "Vertical affinities and the other thresholds have no check of their own."], "check_of_the_search": "120 of these molecules, of up to 25 atoms, were drawn at random and calculated again from other starts, with twice the search. Of 63 main-group ones, 59 kept their ionisation energies and adiabatic affinity within 0.05 eV (about 0.5% of an ionisation energy), and in 1 a value changed by over 0.2 eV or only one search found the ion. Of 57 with a transition metal, 54 kept their ionisation energies and adiabatic affinity within 0.05 eV (about 0.5% of an ionisation energy), and in none a value changed by over 0.2 eV or only one search found the ion.", "check_in_a_second_code": "Psi4 1.11 repeated ωB97M-V's single points for 56 small molecules drawn at random, from its own first guess and with no search for the electronic state. Of 99 adiabatic ionisation energies and affinities, 88 agree within 0.02 eV (about 0.2% of an ionisation energy, or 1% of an affinity), and 9 differ by over 0.1 eV. In 8 of those Psi4's total energies are the higher, as they would be if it stopped in a higher state. The median difference is 0.3 meV. ", "doubts": ["Some of these results are doubtful; see the notes after them."], "ionisation": {"vertical_ionisation_energy": {"eV": {"ωB97M-V": 7.99, "PBE0-D3(BJ)": 8.11, "r²SCAN-D4": 8.17, "B2GP-PLYP-D3(BJ)": 7.93, "CCSD(T)": 8.06}, "agreement": "They agree on its sign, and span 0.24 eV (3% of ωB97M-V's).", "of_which_eV": {"spin–orbit": 0.0}}, "adiabatic_ionisation_energy": {"eV": {"ωB97M-V": 7.86, "PBE0-D3(BJ)": 7.98, "r²SCAN-D4": 8.07, "B2GP-PLYP-D3(BJ)": 7.86, "CCSD(T)": 8.0}, "agreement": "They agree on its sign, and span 0.21 eV (3% of ωB97M-V's).", "of_which_eV": {"zero-point": 0.01, "spin–orbit": 0.0}}, "the_ion's_relaxation_from_the_neutral's_structure_in_ωB97M-V_eV": -0.14, "the_orbital_that_is_emptied_in_ωB97M-V": {"percent_on": {"Mo 5s": 48, "Mo 4d": 29, "O 2p": 15, "beyond the free atoms' filled and partly filled shells": 8}, "rms_radius_Å": 1.6, "without_that_electron_it_is_a": "triplet"}}, "attachment": {"vertical_electron_affinity": {"eV": {"ωB97M-V": 0.99, "PBE0-D3(BJ)": 0.76, "r²SCAN-D4": 0.69, "B2GP-PLYP-D3(BJ)": 0.88, "CCSD(T)": 0.97}, "agreement": "They agree on its sign, and span 0.30 eV (30% of ωB97M-V's).", "of_which_eV": {"spin–orbit": 0.0}}, "adiabatic_electron_affinity": {"eV": {"ωB97M-V": 1.07, "PBE0-D3(BJ)": 0.82, "r²SCAN-D4": 0.77, "B2GP-PLYP-D3(BJ)": 0.97, "CCSD(T)": 1.06}, "agreement": "They agree on its sign, and span 0.30 eV (28% of ωB97M-V's).", "of_which_eV": {"zero-point": 0.02, "spin–orbit": 0.0}}, "anion's_vertical_detachment_energy": {"eV": {"ωB97M-V": 1.1, "PBE0-D3(BJ)": 0.85, "r²SCAN-D4": 0.77, "B2GP-PLYP-D3(BJ)": 0.98, "CCSD(T)": 1.06}, "agreement": "They agree on its sign, and span 0.33 eV (30% of ωB97M-V's).", "of_which_eV": {"spin–orbit": 0.0}}, "the_ion's_relaxation_from_the_neutral's_structure_in_ωB97M-V_eV": -0.05, "the_extra_electron's_orbital_in_the_relaxed_anion_in_ωB97M-V": {"percent_on": {"Mo 5s": 66, "Mo 4d": 25, "O 2p": 5}, "rms_radius_Å": 2.2, "without_that_electron_it_is_a": "quartet"}}, "breaking": {"a_threshold_is": "The least energy that an electron has to bring, for two parts at rest in their lowest forms. An ion can appear later than that, since no barrier or rate of breaking is calculated, and attachment happens only at the molecule's resonances, which aren't calculated either. A negative threshold means that the step gives out energy. To break a bond into neutrals or an ion pair, an electron usually has to excite the molecule first, which can take several eV more than the energy given. Only the breaks that are listed were calculated, and another, such as one within a ligand or the loss of H2 or HX, may need less.", "breaks": [{"parts": [{"species": "Mo(OH)", "name": "hydroxomolybdenum", "spins": {"Mo(OH)": "sextet", "Mo(OH)⁺": "quintet", "Mo(OH)⁻": "quintet"}, "in_ωB97M-V_eV": {"adiabatic ionisation energy": 7.39, "adiabatic electron affinity": 0.74}}, {"species": "O", "name": "oxygen atom", "spins": {"O": "triplet", "O⁺": "quartet", "O⁻": "doublet"}, "in_ωB97M-V_eV": {"adiabatic ionisation energy": 13.79, "adiabatic electron affinity": 1.47}}], "thresholds": [{"bond dissociation energy at 0 K": "MoO(OH) → Mo(OH) + O", "eV": {"ωB97M-V": 6.5, "PBE0-D3(BJ)": 6.39, "r²SCAN-D4": 6.68, "B2GP-PLYP-D3(BJ)": 6.84, "CCSD(T)": 6.78}, "agreement": "They agree on its sign, and span 0.45 eV (7% of ωB97M-V's).", "of_which_eV": {"zero-point": -0.11, "spin–orbit": 0.01}}, {"dissociative ionisation": "e⁻ + MoO(OH) → Mo(OH)⁺ + O + 2 e⁻", "eV": {"ωB97M-V": 13.9, "PBE0-D3(BJ)": 13.97, "r²SCAN-D4": 14.44, "B2GP-PLYP-D3(BJ)": 14.3, "CCSD(T)": 14.36}, "agreement": "They agree on its sign, and span 0.54 eV (4% of ωB97M-V's).", "of_which_eV": {"zero-point": -0.1, "spin–orbit": -0.01}, "dissociation_energy_of_MoO(OH)⁺_into_these_in_ωB97M-V_eV": 6.04}, {"dissociative ionisation": "e⁻ + MoO(OH) → Mo(OH) + O⁺ + 2 e⁻", "eV": {"ωB97M-V": 20.29, "PBE0-D3(BJ)": 20.22, "r²SCAN-D4": 20.37, "B2GP-PLYP-D3(BJ)": 20.49, "CCSD(T)": 20.28}, "agreement": "They agree on its sign, and span 0.27 eV (1% of ωB97M-V's).", "of_which_eV": {"zero-point": -0.11, "spin–orbit": 0.01}, "dissociation_energy_of_MoO(OH)⁺_into_these_in_ωB97M-V_eV": 12.43}, {"dissociative attachment": "e⁻ + MoO(OH) → Mo(OH)⁻ + O", "eV": {"ωB97M-V": 5.77, "PBE0-D3(BJ)": 5.89, "r²SCAN-D4": 6.19, "B2GP-PLYP-D3(BJ)": 6.2, "CCSD(T)": 5.98}, "agreement": "They agree on its sign, and span 0.43 eV (7% of ωB97M-V's).", "of_which_eV": {"zero-point": -0.11, "spin–orbit": 0.0}, "dissociation_energy_of_MoO(OH)⁻_into_these_in_ωB97M-V_eV": 6.83}, {"dissociative attachment": "e⁻ + MoO(OH) → Mo(OH) + O⁻", "eV": {"ωB97M-V": 5.03, "PBE0-D3(BJ)": 5.03, "r²SCAN-D4": 5.19, "B2GP-PLYP-D3(BJ)": 5.47, "CCSD(T)": 5.39}, "agreement": "They agree on its sign, and span 0.44 eV (9% of ωB97M-V's).", "of_which_eV": {"zero-point": -0.11, "spin–orbit": 0.0}, "dissociation_energy_of_MoO(OH)⁻_into_these_in_ωB97M-V_eV": 6.1}, {"ion pair": "e⁻ + MoO(OH) → Mo(OH)⁺ + O⁻ + e⁻", "eV": {"ωB97M-V": 12.43, "PBE0-D3(BJ)": 12.6, "r²SCAN-D4": 12.95, "B2GP-PLYP-D3(BJ)": 12.93, "CCSD(T)": 12.97}, "agreement": "They agree on its sign, and span 0.54 eV (4% of ωB97M-V's).", "of_which_eV": {"zero-point": -0.1, "spin–orbit": -0.01}}]}, {"parts": [{"species": "MoO", "name": "molybdenum monoxide", "spins": {"MoO": "quintet", "MoO⁺": "quartet", "MoO⁻": "quartet"}, "in_ωB97M-V_eV": {"adiabatic ionisation energy": 7.53, "adiabatic electron affinity": 1.18}}, {"species": "OH", "name": "hydroxyl radical", "spins": {"OH": "doublet", "OH⁺": "triplet", "OH⁻": "singlet"}, "in_ωB97M-V_eV": {"adiabatic ionisation energy": 12.98, "adiabatic electron affinity": 1.7}}], "thresholds": [{"bond dissociation energy at 0 K": "MoO(OH) → MoO + OH", "eV": {"ωB97M-V": 4.95, "PBE0-D3(BJ)": 4.82, "r²SCAN-D4": 4.88, "B2GP-PLYP-D3(BJ)": 5.03, "CCSD(T)": 5.03}, "agreement": "They agree on its sign, and span 0.21 eV (4% of ωB97M-V's).", "of_which_eV": {"zero-point": -0.13, "spin–orbit": -0.05}}, {"dissociative ionisation": "e⁻ + MoO(OH) → MoO⁺ + OH + 2 e⁻", "eV": {"ωB97M-V": 12.49, "PBE0-D3(BJ)": 12.45, "r²SCAN-D4": 12.56, "B2GP-PLYP-D3(BJ)": 12.42, "CCSD(T)": 12.44}, "agreement": "They agree on its sign, and span 0.14 eV (1% of ωB97M-V's).", "of_which_eV": {"zero-point": -0.12, "spin–orbit": 0.0}, "dissociation_energy_of_MoO(OH)⁺_into_these_in_ωB97M-V_eV": 4.63}, {"dissociative ionisation": "e⁻ + MoO(OH) → MoO + OH⁺ + 2 e⁻", "eV": {"ωB97M-V": 17.93, "PBE0-D3(BJ)": 17.78, "r²SCAN-D4": 17.88, "B2GP-PLYP-D3(BJ)": 17.96, "CCSD(T)": 17.95}, "agreement": "They agree on its sign, and span 0.18 eV (1% of ωB97M-V's).", "of_which_eV": {"zero-point": -0.17, "spin–orbit": -0.05}, "dissociation_energy_of_MoO(OH)⁺_into_these_in_ωB97M-V_eV": 10.07}, {"dissociative attachment": "e⁻ + MoO(OH) → MoO⁻ + OH", "eV": {"ωB97M-V": 3.77, "PBE0-D3(BJ)": 3.9, "r²SCAN-D4": 4.0, "B2GP-PLYP-D3(BJ)": 3.98, "CCSD(T)": 3.79}, "agreement": "They agree on its sign, and span 0.23 eV (6% of ωB97M-V's).", "of_which_eV": {"zero-point": -0.13, "spin–orbit": -0.04}, "dissociation_energy_of_MoO(OH)⁻_into_these_in_ωB97M-V_eV": 4.84}, {"dissociative attachment": "e⁻ + MoO(OH) → MoO + OH⁻", "eV": {"ωB97M-V": 3.25, "PBE0-D3(BJ)": 3.24, "r²SCAN-D4": 3.27, "B2GP-PLYP-D3(BJ)": 3.3, "CCSD(T)": 3.25}, "agreement": "They agree on its sign, and span 0.06 eV (2% of ωB97M-V's).", "of_which_eV": {"zero-point": -0.13, "spin–orbit": -0.05}, "dissociation_energy_of_MoO(OH)⁻_into_these_in_ωB97M-V_eV": 4.32}, {"ion pair": "e⁻ + MoO(OH) → MoO⁺ + OH⁻ + e⁻", "eV": {"ωB97M-V": 10.78, "PBE0-D3(BJ)": 10.88, "r²SCAN-D4": 10.94, "B2GP-PLYP-D3(BJ)": 10.69, "CCSD(T)": 10.66}, "agreement": "They agree on its sign, and span 0.28 eV (3% of ωB97M-V's).", "of_which_eV": {"zero-point": -0.12, "spin–orbit": 0.0}}]}], "notes": ["In ωB97M-V the lowest dissociative ionisation here is e⁻ + MoO(OH) → MoO⁺ + OH + 2 e⁻, at 12.49 eV. It's the lowest in the other methods too.", "In ωB97M-V the lowest dissociative attachment here is e⁻ + MoO(OH) → MoO + OH⁻, at 3.25 eV. It's the lowest in the other methods too."]}, "structures": [{"species": "MoO(OH)", "spin": "quartet", "⟨S²⟩_in_ωB97M-V": 3.77, "spins_relaxed": ["doublet", "quartet"], "electronic_energies_of_other_low_spins_over_this_one_eV": {"doublet": {"ωB97M-V": 0.49, "PBE0-D3(BJ)": 0.59, "r²SCAN-D4": 0.52, "B2GP-PLYP-D3(BJ)": 0.55, "note": "This is a mixture of spins (⟨S²⟩ is 1.54 in ωB97M-V), so the pure doublet's gap may differ much."}}, "starts_relaxed": {"by the learned potential": 50, "by DFT": 10}, "in_ωB97X-D3(BJ)": {"parts": [{"part": "Mo", "count": 1, "Hirshfeld_charge_e": 0.6, "Hirshfeld_spin": 2.92}, {"part": "O", "count": 1, "distances_Å": {"Mo–O": 1.672}, "Hirshfeld_charge_e": -0.39, "Hirshfeld_spin": 0.02}, {"part": "OH", "count": 1, "distances_Å": {"Mo–O": 1.892}, "Hirshfeld_charge_e": -0.21, "Hirshfeld_spin": 0.06}], "angles_degrees": {"O–Mo–O": [142]}, "zero_point_energy_eV": 0.426, "harmonic_wavenumbers_cm⁻¹": "177 448 540 712 1046 3955", "atoms_Å": "Mo 0.000 0.000 0.000; O -0.161 1.204 -1.149; O 0.647 -0.298 1.753; H 1.068 0.165 2.476"}}, {"species": "MoO(OH)⁺", "spin": "triplet", "⟨S²⟩_in_ωB97M-V": 2.01, "spins_relaxed": ["singlet", "triplet"], "electronic_energies_of_other_low_spins_over_this_one_eV": {"singlet": {"ωB97M-V": 0.34, "PBE0-D3(BJ)": 0.3, "r²SCAN-D4": 0.15, "B2GP-PLYP-D3(BJ)": 0.27, "note": "This is a mixture of spins (⟨S²⟩ is 1.00 in ωB97M-V), so the pure singlet's gap may differ much. It's probably about twice as large."}}, "starts_relaxed": {"by the learned potential": 44, "by DFT": 12}, "in_ωB97X-D3(BJ)": {"parts": [{"part": "Mo", "count": 1, "Hirshfeld_charge_e": 1.27, "Hirshfeld_spin": 1.95}, {"part": "O", "count": 1, "distances_Å": {"Mo–O": 1.622}, "Hirshfeld_charge_e": -0.21, "Hirshfeld_spin": -0.05}, {"part": "OH", "count": 1, "distances_Å": {"Mo–O": 1.837}, "Hirshfeld_charge_e": -0.06, "Hirshfeld_spin": 0.1}], "angles_degrees": {"O–Mo–O": [133]}, "zero_point_energy_eV": 0.434, "harmonic_wavenumbers_cm⁻¹": "172 484 542 806 1151 3846", "atoms_Å": "Mo 0.000 0.000 0.000; O -0.356 1.351 -0.825; O 0.575 -0.294 1.719; H 0.819 0.121 2.556"}}, {"species": "MoO(OH)⁻", "spin": "triplet", "⟨S²⟩_in_ωB97M-V": 2.03, "spins_relaxed": ["singlet", "triplet", "quintet"], "electronic_energies_of_other_low_spins_over_this_one_eV": {"singlet": {"ωB97M-V": 0.39, "PBE0-D3(BJ)": 0.28, "r²SCAN-D4": 0.12, "B2GP-PLYP-D3(BJ)": 0.28, "note": "This is a mixture of spins (⟨S²⟩ is 1.00 in ωB97M-V), so the pure singlet's gap may differ much. It's probably about twice as large."}, "quintet": {"ωB97M-V": 0.47, "PBE0-D3(BJ)": 0.21, "r²SCAN-D4": 0.14, "B2GP-PLYP-D3(BJ)": 0.5}}, "starts_relaxed": {"by the learned potential": 60, "by DFT": 19}, "in_ωB97X-D3(BJ)": {"parts": [{"part": "Mo", "count": 1, "Hirshfeld_charge_e": -0.15, "Hirshfeld_spin": 2.02}, {"part": "O", "count": 1, "distances_Å": {"Mo–O": 1.701}, "Hirshfeld_charge_e": -0.51, "Hirshfeld_spin": -0.04}, {"part": "OH", "count": 1, "distances_Å": {"Mo–O": 1.94}, "Hirshfeld_charge_e": -0.34, "Hirshfeld_spin": 0.02}], "angles_degrees": {"O–Mo–O": [143]}, "zero_point_energy_eV": 0.401, "harmonic_wavenumbers_cm⁻¹": "148 290 475 622 974 3967", "atoms_Å": "Mo 0.000 0.000 0.000; O -0.185 1.240 -1.149; O 0.647 -0.369 1.791; H 1.045 0.221 2.429"}}], "notes_on_the_results": {"doubts": ["ωB97M-V is 0.54 eV from CCSD(T) for e⁻ + MoO(OH) → Mo(OH)⁺ + O⁻ + e⁻ (and over 0.35 eV for 2 more thresholds), so the main value is unsure.", "CCSD(T) is unsure, since its triples move it by 0.76 eV for e⁻ + MoO(OH) → Mo(OH) + O⁺ + 2 e⁻ (and over 0.6 eV for 2 more thresholds).", "The methods disagree on the spin of MoO⁺: the doublet is lower in ωB97M-V, by up to 0.10 eV. The relaxed MoO⁺ is taken as the quartet in every method.", "The methods disagree on the spin of MoO⁻: the sextet is lower in PBE0-D3(BJ) and r²SCAN-D4, by up to 0.23 eV. The relaxed MoO⁻ is taken as the quartet in every method."]}, "run_times": ["search over shapes, conformers and spins, with the learned potential OrbMol-v2, 2 runs (3 to 4 atoms): 14 to 25 s each on 4 vCPUs (AMD EPYC).", "ωB97X-D3(BJ) relaxations of a neutral species, with its vibrations, and its single points in four functionals and with spin–orbit coupling, and its ions at that structure, its Hartree–Fock orbitals and its dipole in small fields, in PySCF, 5 runs (1 to 4 atoms): 21 to 713 s each on 4 vCPUs (AMD EPYC, Intel Xeon).", "CCSD(T) in a quadruple-zeta basis, in PySCF, 9 runs (3 to 4 atoms): 58 to 291 s each on 8 vCPUs (AMD EPYC).", "search over the ions' shapes, conformers and spins, with the learned potential OrbMol-v2, 2 runs (3 to 4 atoms): 19 to 36 s each on 4 vCPUs (AMD EPYC).", "ωB97X-D3(BJ) relaxations of a cation, with its vibrations, and its single points in four functionals and with spin–orbit coupling, in PySCF, 5 runs (1 to 4 atoms): 7 to 388 s each on 4 vCPUs (AMD EPYC, Intel Xeon).", "ωB97X-D3(BJ) relaxations of an anion, with its vibrations, and its single points in four functionals and with spin–orbit coupling, in PySCF, 5 runs (1 to 4 atoms): 10 to 585 s each on 4 vCPUs (AMD EPYC, Intel Xeon).", "CCSD(T) in a quadruple-zeta basis, in PySCF, 9 runs (1 to 2 atoms): 5 to 182 s each on 4 vCPUs (AMD EPYC)."]}